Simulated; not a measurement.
{"formula": "CaVO3", "space_group": "P-1", "property": "band gap", "method": {"name": "HSE06, without phonons or spin–orbit coupling", "program": "our DFT code", "known_error": "In our tests on seven magnetic oxides of Ti or V, HSE06's gap was 0.9 to 2.2 eV wider than the measured one."}, "notes": ["The least direct gap is taken within one spin.", "HSE06's band edges were sought on its k-mesh, at points where the ground state's bands lie at or near their edges, and where its own levels pointed to a narrower gap. So a place that symmetry doesn't fix is usually taken from those bands, and is only rough.", "Excitations within a partly filled d shell can absorb light far below this gap.", "Coordinates of k are in the reciprocal axes of the conventional cell.", "The remaining notes are on the crystal's structure and ground state.", "r²SCAN+U can choose the wrong magnetic order, or give one to a crystal that really has none.", "A U can give moments to a compound with one d electron that really has none, as it does the metal SrVO₃, and VO₂, whose ions really pair."], "caution": "The crystal's structure or ground state is in some doubt; see the notes after the results.", "values": {"band_gap_eV": 2.89, "gap_type": "indirect", "valence_top_at": "near k = (0.55, 0.37, 0.2)", "conduction_bottom_at": "zone-boundary point k = (0.5, 0.5, 0)", "least_direct_gap_eV": 2.97, "least_direct_gap_at": "near k = (0.4, 0.34, −0.01)", "sizes_of_the_largest_moments_within_atomic_spheres_μB": {"V": 0.77}}, "structure": {"cell": {"a": 5.181, "b": 5.254, "c": 5.745, "alpha": 62.97, "beta": 65.97, "gamma": 61.8}, "sites": [["Ca", "2i", 0.1436, 0.1322, 0.0939], ["V", "2i", 0.3544, 0.3322, 0.4599], ["O", "2i", 0.0826, 0.4678, 0.2763], ["O", "2i", 0.3088, 0.9367, 0.7155], ["O", "2i", 0.4925, 0.6859, 0.274]], "relaxed_in": "r²SCAN+U (U = 1 eV on V)", "starting_structure": "a calculated one from the Alexandria database"}, "ground_state": {"method": "r²SCAN+U", "program": "our DFT code", "energy_above_hull_meV_per_atom": 65, "band_gap_eV": 1.31, "magnetic_order": "ferromagnetic", "kind_of_order_is_decided_in_this_method": false}, "repeats": [{"of": "a hybrid functional", "report": ["VASP repeated HSE06 on the ground state's structure, at the same band edges, and found a gap of 2.91 eV. It ran on a coarse k-mesh. Its gap is corrected by the change in our DFT code's from that mesh to a finer one, which is under 0.01 eV and is included in that figure.", "Moments in HSE06: V 0.77 (0.78 before) μB, with a net moment of 1.00 μB per formula unit."], "run_times": {"this_calculation": ["Our DFT code, HSE06 single point with band energies (10 atoms, 3×3×3 k-mesh, bands at 3 k-points, spin-polarised): 20 s on 16 vCPUs (AMD EPYC)."]}}], "notes_on_the_results": {"notes": ["Both edges belong to the majority spin.", "The remaining notes are on the crystal's structure and ground state.", "The crystal lies 65 meV per atom above another structure of this formula, one from the Materials Project in space group P2_1/c.", "The magnetic order is undecided, since the lowest states are too close to rank with confidence.", "The gap depends on the order: in r²SCAN+U and on the same k-points, another state, with opposed spins and no net moment, has a gap that is 0.12 eV wider."]}, "run_times": {"this_property": ["Our DFT code, HSE06 single point with band energies (10 atoms, 4×4×4 k-mesh, bands at 3 k-points, spin-polarised): 39 s on 16 vCPUs (AMD EPYC)."]}}